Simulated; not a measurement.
{"formula": "Li4Hg3Bi", "space_group": "I4/mmm", "property": "Bader charges", "method": {"name": "r²SCAN, with Bader's analysis of the density", "program": "our DFT code", "known_error": "In our tests on over 100 crystals, our DFT code's and VASP's mean charges of an element differed by 0.01 e in the median, and by about 0.3 e at most, in perchlorates, where our DFT code's match a calculation with all the electrons."}, "notes": ["Sites are numbered by element in the order of the structure's list, and are given only where an element's atoms differ by 0.05 e or more.", "A Bader charge is not an oxidation state: in a salt it's usually smaller, and in an alloy it also counts how the atoms share the space.", "Our own script averages the atoms' charges, and gives any maximum of the density on a bond between two like atoms of a non-metal or metalloid to those atoms.", "Electrons between the atoms, as in an electride, count as an atom's unless the density has a maximum there.", "The values leave out spin–orbit coupling."], "structure": {"cell": {"a": 4.932, "c": 13.004}, "sites": [["Li", "8g", 0, 0.5, 0.1252], ["Hg", "2a", 0, 0, 0], ["Hg", "4e", 0, 0, 0.2477], ["Bi", "2b", 0, 0, 0.5]], "relaxed_in": "r²SCAN", "starting_structure": "a calculated one from the Alexandria database"}, "values": {"mean_charges_e": {"Li": 0.87, "Hg": -0.78, "Bi": -1.14}, "charges_of_unlike_sites_e": {"Hg1": -0.68, "Hg2": -0.84}, "mean_basin_volumes_Å3": {"Li": 3.8, "Hg": 33.9, "Bi": 41.0}}, "ground_state": {"method": "r²SCAN", "program": "our DFT code", "energy_above_hull_meV_per_atom": 25, "magnetic_order": "none"}, "run_times": {"this_property": ["Our DFT code, r²SCAN single point with Bader charges (8 atoms, 576 k-points): 22 s on 4 vCPUs (Intel Xeon)."]}}